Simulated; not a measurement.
{"formula": "C8H20Cl5Hg2N", "space_group": "P-1", "property": "electric field gradients and quadrupole couplings", "method": {"name": "r²SCAN+rVV10", "program": "dft", "known_error": "These runs use's own PAW data, which differ from the ground state's."}, "notes": ["The gradients are for atoms at rest. Vzz is the tensor's principal value of largest size. A coupling is the size of eQVzz/h, for the isotope's tabulated quadrupole moment Q (Stone, IAEA, INDC(NDS)-0833, 2021). A site's number counts its element's sites in the structure's order.", "Spin–orbit coupling is left out, which can move the gradients at and beside Hg. In our tests it moved some heavy elements' by next to nothing, and Bi's in Bi₂Se₃ by over half.", "Our tests had no ²H, and no ¹⁴N in a molecule. Where water or a CH₃, NH₃ or NH₄ group turns, a measured coupling is an average, and can be far smaller.", "The remaining notes are on the crystal's structure and ground state.", "In a crystal of molecules, the gap in r²SCAN+rVV10 was typically 35 to 45% narrower than by G₀W₀ in our tests."], "caution": "Some of these results are doubtful; see the notes after them.", "values": {"sites": {"N": {"Vzz_1e21_V_per_m2": -0.097, "asymmetry": 0.95, "isotope": "14N", "quadrupole_coupling_size_MHz": 0.048, "highest_NQR_line_MHz": 0.047}, "H1": {"Vzz_1e21_V_per_m2": 2.64, "asymmetry": 0.04, "isotope": "2H", "quadrupole_coupling_size_MHz": 0.182, "highest_NQR_line_MHz": 0.139}, "H2": {"Vzz_1e21_V_per_m2": 2.69, "asymmetry": 0.04, "isotope": "2H", "quadrupole_coupling_size_MHz": 0.186, "highest_NQR_line_MHz": 0.141}, "H3": {"Vzz_1e21_V_per_m2": 2.65, "asymmetry": 0.04, "isotope": "2H", "quadrupole_coupling_size_MHz": 0.183, "highest_NQR_line_MHz": 0.139}, "H4": {"Vzz_1e21_V_per_m2": 2.54, "asymmetry": 0.08, "isotope": "2H", "quadrupole_coupling_size_MHz": 0.175, "highest_NQR_line_MHz": 0.135}, "H5": {"Vzz_1e21_V_per_m2": 2.53, "asymmetry": 0.08, "isotope": "2H", "quadrupole_coupling_size_MHz": 0.175, "highest_NQR_line_MHz": 0.135}, "H6": {"Vzz_1e21_V_per_m2": 2.71, "asymmetry": 0.04, "isotope": "2H", "quadrupole_coupling_size_MHz": 0.187, "highest_NQR_line_MHz": 0.142}, "H7": {"Vzz_1e21_V_per_m2": 2.69, "asymmetry": 0.05, "isotope": "2H", "quadrupole_coupling_size_MHz": 0.186, "highest_NQR_line_MHz": 0.141}, "H8": {"Vzz_1e21_V_per_m2": 2.72, "asymmetry": 0.05, "isotope": "2H", "quadrupole_coupling_size_MHz": 0.188, "highest_NQR_line_MHz": 0.143}, "H9": {"Vzz_1e21_V_per_m2": 2.54, "asymmetry": 0.08, "isotope": "2H", "quadrupole_coupling_size_MHz": 0.176, "highest_NQR_line_MHz": 0.135}, "H10": {"Vzz_1e21_V_per_m2": 2.59, "asymmetry": 0.08, "isotope": "2H", "quadrupole_coupling_size_MHz": 0.179, "highest_NQR_line_MHz": 0.138}, "H11": {"Vzz_1e21_V_per_m2": 2.72, "asymmetry": 0.04, "isotope": "2H", "quadrupole_coupling_size_MHz": 0.188, "highest_NQR_line_MHz": 0.143}, "H12": {"Vzz_1e21_V_per_m2": 2.53, "asymmetry": 0.08, "isotope": "2H", "quadrupole_coupling_size_MHz": 0.175, "highest_NQR_line_MHz": 0.135}, "H13": {"Vzz_1e21_V_per_m2": 2.7, "asymmetry": 0.03, "isotope": "2H", "quadrupole_coupling_size_MHz": 0.187, "highest_NQR_line_MHz": 0.141}, "H14": {"Vzz_1e21_V_per_m2": 2.63, "asymmetry": 0.07, "isotope": "2H", "quadrupole_coupling_size_MHz": 0.182, "highest_NQR_line_MHz": 0.14}, "H15": {"Vzz_1e21_V_per_m2": 2.54, "asymmetry": 0.08, "isotope": "2H", "quadrupole_coupling_size_MHz": 0.175, "highest_NQR_line_MHz": 0.135}, "H16": {"Vzz_1e21_V_per_m2": 2.53, "asymmetry": 0.08, "isotope": "2H", "quadrupole_coupling_size_MHz": 0.175, "highest_NQR_line_MHz": 0.135}, "H17": {"Vzz_1e21_V_per_m2": 2.62, "asymmetry": 0.03, "isotope": "2H", "quadrupole_coupling_size_MHz": 0.181, "highest_NQR_line_MHz": 0.137}, "H18": {"Vzz_1e21_V_per_m2": 2.68, "asymmetry": 0.03, "isotope": "2H", "quadrupole_coupling_size_MHz": 0.185, "highest_NQR_line_MHz": 0.14}, "H19": {"Vzz_1e21_V_per_m2": 2.74, "asymmetry": 0.05, "isotope": "2H", "quadrupole_coupling_size_MHz": 0.19, "highest_NQR_line_MHz": 0.145}, "H20": {"Vzz_1e21_V_per_m2": 2.66, "asymmetry": 0.04, "isotope": "2H", "quadrupole_coupling_size_MHz": 0.184, "highest_NQR_line_MHz": 0.139}, "Hg1": {"Vzz_1e21_V_per_m2": -45.2, "asymmetry": 0.4, "Vzz_axis": "towards a neighbouring Cl", "isotope": "201Hg", "quadrupole_coupling_size_MHz": 423, "highest_NQR_line_MHz": 217}, "Hg2": {"Vzz_1e21_V_per_m2": 30.1, "asymmetry": 0.14, "Vzz_axis": "at 88° to its shortest bond (to Cl)", "isotope": "201Hg", "quadrupole_coupling_size_MHz": 282, "highest_NQR_line_MHz": 141}, "C1": {"Vzz_1e21_V_per_m2": 1.03, "asymmetry": 0.18}, "C2": {"Vzz_1e21_V_per_m2": 1.15, "asymmetry": 0.23}, "C3": {"Vzz_1e21_V_per_m2": 4.05, "asymmetry": 0.19}, "C4": {"Vzz_1e21_V_per_m2": 4.11, "asymmetry": 0.15}, "C5": {"Vzz_1e21_V_per_m2": 4.16, "asymmetry": 0.23}, "C6": {"Vzz_1e21_V_per_m2": 0.95, "asymmetry": 0.17}, "C7": {"Vzz_1e21_V_per_m2": 3.96, "asymmetry": 0.18}, "C8": {"Vzz_1e21_V_per_m2": 0.94, "asymmetry": 0.25}, "Cl1": {"Vzz_1e21_V_per_m2": 20.5, "asymmetry": 0.29, "isotope": "35Cl", "quadrupole_coupling_size_MHz": 40.5, "highest_NQR_line_MHz": 20.5}, "Cl2": {"Vzz_1e21_V_per_m2": 14.8, "asymmetry": 0.3, "isotope": "35Cl", "quadrupole_coupling_size_MHz": 29.2, "highest_NQR_line_MHz": 14.8}, "Cl3": {"Vzz_1e21_V_per_m2": 13.8, "asymmetry": 0.61, "isotope": "35Cl", "quadrupole_coupling_size_MHz": 27.3, "highest_NQR_line_MHz": 14.5}, "Cl4": {"Vzz_1e21_V_per_m2": 13.1, "asymmetry": 0.62, "isotope": "35Cl", "quadrupole_coupling_size_MHz": 25.9, "highest_NQR_line_MHz": 13.8}, "Cl5": {"Vzz_1e21_V_per_m2": 18.8, "asymmetry": 0.09, "isotope": "35Cl", "quadrupole_coupling_size_MHz": 37.1, "highest_NQR_line_MHz": 18.6}}}, "structure": {"cell": {"a": 8.16, "b": 10.227, "c": 10.791, "alpha": 106.18, "beta": 96.72, "gamma": 108.11}, "sites": [["N", "2i", 0.2032, 0.3978, 0.203], ["H", "2i", 0.0221, 0.0396, 0.1912], ["H", "2i", -0.0044, 0.1067, 0.0595], ["H", "2i", 0.058, 0.6458, 0.6443], ["H", "2i", 0.0634, 0.6569, 0.8836], ["H", "2i", 0.0646, 0.5324, 0.1749], ["H", "2i", 0.0594, 0.5459, 0.4066], ["H", "2i", 0.1041, 0.8489, 0.8055], ["H", "2i", 0.1543, 0.5311, 0.6929], ["H", "2i", 0.1276, 0.279, 0.0001], ["H", "2i", 0.1876, 0.2948, 0.3471], ["H", "2i", 0.1827, 0.5441, 0.0181], ["H", "2i", 0.2978, 0.2352, 0.2241], ["H", "2i", 0.2933, 0.455, 0.9138], ["H", "2i", 0.3064, 0.5413, 0.3974], ["H", "2i", 0.353, 0.3289, 0.0705], ["H", "2i", 0.3576, 0.6217, 0.2757], ["H", "2i", 0.4112, 0.5839, 0.0714], ["H", "2i", 0.3771, 0.3879, 0.6063], ["H", "2i", 0.4245, 0.5083, 0.7686], ["H", "2i", 0.4722, 0.5787, 0.6394], ["Hg", "2i", 0.241, 0.9966, 0.4811], ["Hg", "2i", 0.464, 0.9476, 0.1572], ["C", "2i", 0.0304, 0.5494, 0.6746], ["C", "2i", 0.0135, 0.134, 0.1665], ["C", "2i", 0.0352, 0.432, 0.1986], ["C", "2i", 0.1815, 0.2623, 0.241], ["C", "2i", 0.2437, 0.3685, 0.0664], ["C", "2i", 0.2854, 0.497, 0.0167], ["C", "2i", 0.3506, 0.5266, 0.3049], ["C", "2i", 0.4717, 0.4903, 0.6773], ["Cl", "2i", 0.0139, 0.1838, 0.5064], ["Cl", "2i", 0.1676, 0.8219, 0.1875], ["Cl", "2i", 0.3244, 0.1551, 0.7612], ["Cl", "2i", 0.4298, 0.8172, 0.8867], ["Cl", "2i", 0.4966, 0.1541, 0.4408]], "relaxed_in": "r²SCAN+rVV10", "starting_structure": "a measured one from the Crystallography Open Database"}, "ground_state": {"method": "r²SCAN+rVV10", "program": "dft", "energy_above_hull_meV_per_atom": 59, "magnetic_order": "none"}, "notes_on_the_results": {"notes": ["We haven't compared a gradient at Hg1 and Hg2 with measurement, so the known error doesn't cover it.", "Where the asymmetry is near 1, Vzz's sign and axis say little.", "The remaining notes are on the crystal's structure and ground state.", "Its volume ends 7% smaller than in the measured structure from which it began. The calculation leaves out thermal and zero-point expansion."]}, "run_times": {"this_property": ["r²SCAN+rVV10 single point with electric field gradients (72 atoms, 60 k-points): 80 s on 4 vCPUs (Intel Xeon)."]}}